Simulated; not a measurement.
{"title": "Selective deposition: a molecule's loss from a full layer of SiPh(OMe)₃ [trimethoxy(phenyl)silane] on bare W(110), by H₂ [hydrogen]", "notation": "A star marks what is bound to the surface. Where an atom or a bond is called the face's, it may be the layer's.", "scope": "Only a few sorts of loss were searched, and “the by-product” is whatever leaves the layer. The co-reactant has to react within the layer. Any that splits elsewhere on the metal and diffuses in is left out. No other isomer of what leaves was searched.", "series": [{"series": "Selective deposition: a molecule's loss from a layer of SiPh(OMe)₃ [trimethoxy(phenyl)silane] on each surface, by H₂ [hydrogen]", "what_changes": "the surface"}, {"series": "Selective deposition: a molecule's loss from a layer of each inhibitor on bare W(110), by H₂ [hydrogen]", "what_changes": "the inhibitor"}, {"series": "Selective deposition: a molecule's loss from a layer of SiPh(OMe)₃ [trimethoxy(phenyl)silane] on bare W(110), by each co-reactant", "what_changes": "the co-reactant"}], "method": {"slab": "The slab was cut from the bulk crystal, with 4 atomic layers. The lowest 2 are held at the bulk's places. Its pattern was then repeated in a wider cell. It carries a layer of SiC₉H₁₃O₃ from SiPh(OMe)₃, held by C–W and O–W bonds (SiPh(OMe)₃ → SiC₉H₁₃O₃* + ½ H₂), with 2 in the cell, or 1.3 per nm². Learned potentials proposed that packing, and it's full by our own criterion. For each sort of loss up to three molecules were tried, from the half that the potential finds better held (or the nearest pairs, for a disulfide), and the easiest is given. A weaker one may go sooner, and the last ones later. For this record DFT relaxed all but the 42 held atoms of the slab's 136 (W₈₄Si₂C₁₈H₂₆O₆), in a periodic cell of 12.94 by 12.94 Å at 118° (1.48 nm²) that is 27.5 Å high.", "dft": "Plane-wave PAW DFT, with a cutoff of 540 eV (around which the plane waves fade out), a 2×2 mesh of k-points shifted from Γ by 0.5 and 0.5 of a step, Gaussian smearing of 0.2 eV and a dipole correction. Each gas is one molecule in a box, at the same cutoff. Structures were converged on r²SCAN+rVV10's own forces, to 0.03 eV/Å unless a doubt says otherwise, by our optimiser, in which a learned potential only chooses the next point. Each energy is then a single point with a search for lower electronic states, magnetic ones included. The values in optB88-vdW, rev-vdW-DF2 and RPBE are such single points on r²SCAN+rVV10's structures, and not those methods' own minima or saddles. RPBE has no dispersion term, so can put a state that dispersion binds, as it does a large adsorbed molecule, far too high.", "search_for_poses": "The bound state is the lowest unreacted one that the searches for reactions met, so only places near the reacting sites were tried.", "search_for_reactions": "The sorts of reaction were chosen by rule, from the molecule's groups and the face's sites. Each was searched with the potential PET-MAD (PET-MAD-S 1.6, learned from r²SCAN without spin), with D3(BJ) added, from many docked starts at a few sites of each kind, by climbing from half-made bonds and by driving them. DFT followed the likeliest paths of the likeliest sorts, going by their tops and by how firmly their products are held. A product is its own path's, and a lower one may lie at another site. A saddle has a negative curvature in DFT, and was followed down on both sides. No barrier was searched for between the gas, the bound state and a path's own start. A lower path, or another reaction altogether, may exist.", "warnings": "The optimiser's points go through the program's interface for dynamics, which can warn of a trajectory's energy whenever the search jumps to an unrelated structure. A real change of electronic state at a given structure shows against its single point, and is then listed as a doubt.", "states": "All of these are r²SCAN+rVV10's, unless a key names another method. An atom's number is its place in the cell, and a bonded neighbour is any atom within about 1.3 times the sum of the covalent radii, which at a saddle can be a mere contact. Energies count from the surface before the step, with any arriving gas far away. An imaginary wavenumber is from DFT's curvature along a direction that the optimiser's model gave, so its size is a lower limit. Where a molecule has no bound empty level, its LUMO is a state of its box. The dipole is the whole cell's, and is positive where its positive end is on top. Lists of vibrations hold the other atoms still, and so can give a smaller imaginary one. Positions are those of the molecule and the atoms that hold it, with the vacuum along +z."}, "known_errors": ["This method's transition states missed our check against measurements: r²SCAN+rVV10 put 18 of 19, mostly of small molecules on silicon and metals, lower against the gas than experiments do, and was off by 0.38 eV on average (76% of their mean size, or 3.7 decades in a rate at 250 °C), and rev-vdW-DF2 by 0.30 eV (59%). A second check judged r²SCAN+rVV10's mean errors by pass marks that we fixed beforehand. Its measurements are mostly of small molecules, and its desorptions mostly of weakly bound ones, near 200 K. The 55 free-energy barriers to desorption from metals were 22% off, mostly too high, which passes, but is no better than guessing one value for all (rev-vdW-DF2 was 30% off, mostly too low, and misses). Without Au and Ag r²SCAN+rVV10's error is 32%, which would miss. The 31 on bare oxides and graphite were 18% off, which passes (rev-vdW-DF2 was 29% off, and misses). The 20 prefactors of desorption were 1.5 decades off, mostly too high, which only just passes, but is no better than guessing one value for all. The 16 free-energy barriers to a first reaction on metals were 26% off, mostly too low, which misses (rev-vdW-DF2 was 26% off, mostly too low, and misses). The 14 free-energy barriers to a layer's decomposition on metals were 51% off, mostly too high, which misses, and is no better than guessing one value for all (rev-vdW-DF2 was 50% off, and misses). The worst was four times too high, in a perfect layer that left its fragments no free site, and 3 more layers gave no value. The 10 chances that a precursor reacts at a collision were 4.2 decades off, too high in 8, which misses, and is no better than guessing one value for all (rev-vdW-DF2 was 4.0 decades off, too high in 8, and misses). About half of those references are our estimates from the dose that saturates a face, whereas the calculation is for its best site. The 12 chances that H₂ or CH₄ reacts at a collision with a metal were 1.6 decades off, too high in 12, which passes (rev-vdW-DF2 was 1.0 decades off, too high in 10, and passes). The 43 full layers' densities were 27% off, which misses. On metals the outcome was right for 42 of 43 molecules that react on heating, and 18 of 27 that leave whole, which misses. Another 5 of its slowest cases hadn't ended. No rate was checked for a precursor of Mo, Ru or Hf, on a native oxide, or for any precursor on a layer.", "Outside the rates, energies are electronic ones, extrapolated to no smearing, with no zero-point, thermal or entropy terms and no spin–orbit coupling. They hold for this slab and coverage, and the slab's size wasn't varied for this case.", "The layer is one small, perfect patch, and its neighbours' rearranging adds noise to every energy. A molecule beside a gap, a step or an earlier loss may go much sooner. One that has made further bonds to the face or to its neighbours, which this layer leaves out, may go much later.", "These are calculated steps on ideal slabs, and no forecast of whether or where a film grows, even where the methods agree. A rule that we built on such steps called 22 of 50 published cases of selective deposition rightly (44%), where always saying “no selectivity” gets 25."], "doubts": ["Some of these results are doubtful; see the notes after them."], "binding": {"value": {"quantity": "adsorption energy, which is negative where it binds. With its sign turned it's the barrier to desorption, if none lies in the way of adsorption", "eV": {"r²SCAN+rVV10": -0.1, "optB88-vdW": -0.12, "rev-vdW-DF2": -0.1, "RPBE": 0.04}, "agreement": "The slab's 3 methods with dispersion agree on the sign, and span 0.02 eV, about a value near zero. RPBE, without dispersion, has the opposite sign to r²SCAN+rVV10."}, "held_by": "no bond or hydrogen bond, going by distances", "shortest_distances_Å": {"its H to the face's C": 2.93}, "states": {"the surface alone": {"bonded_neighbours_Å": {"C88": "C87 1.48, C89 1.48, W80 2.14, W84 2.47, W81 2.51", "H119": "C113 1.09"}, "bader_charges_e": {"C88": -0.54, "H119": 0.02}, "work_function_eV": 3.05, "dipole_e_Å": 1.64}, "the free molecule": {"bonded_neighbours_Å": {"H137": "H138 0.74", "H138": "H137 0.74"}, "bader_charges_e": {"H137": 0.0, "H138": 0.0}, "homo_lumo_gap_eV": {"r²SCAN+rVV10": 10.91}}, "the bound molecule": {"bonded_neighbours_Å": {"C88": "C87 1.48, C89 1.48, W80 2.14, W84 2.47, W81 2.51", "H119": "C113 1.09", "H137": "H138 0.75", "H138": "H137 0.75"}, "bader_charges_e": {"C88": -0.55, "H119": 0.02, "H137": -0.04, "H138": 0.03, "sum over the atoms from the gas": -0.02}, "work_function_eV": 3.07, "dipole_e_Å": 1.63}}, "vibrations": {"method": "r²SCAN+rVV10, harmonic, with imaginary wavenumbers written as negative", "moving_atoms": "H2", "zero_point_energy_less_the_reactants_eV": 0.06, "wavenumbers_per_cm": [4332, 295, 261, 176, 161, 103]}, "positions_Å": "W80 -0.04 -0.06 12.72; W81 -0.19 2.73 12.66; W84 2.51 1.08 12.68; C87 2.10 1.04 14.80; C88 0.70 1.10 14.35; C89 -0.03 2.32 14.77; C113 0.78 -3.96 14.55; H119 0.07 -3.55 15.26; H137 0.30 -1.51 16.81; H138 0.29 -1.19 16.13"}, "reactions": [{"sort": "the group's replacement by the co-reactant", "equation": "C₉H₁₃O₃Si* + H₂ → SiPh(OMe)₃ + H*", "reacting_bonds": {"where_the_path's_search_began": "at a W atom bonded to one C and ten W, for the first molecule that was tried", "bonds_to_form": ["H138–C88"], "bonds_to_break": ["H137–H138"], "pairs_that_the_search_drew_together": ["H137–W80"], "bonds_free_to_break_or_stay": ["C86–W64", "C86–W84", "C87–W84", "C88–W80", "C88–W81", "C88–W84", "C89–W81", "C90–W64", "C90–W81", "C91–W64", "O102–W69", "O107–W65"]}, "outcome": "One saddle was found on the path.", "values": [{"quantity": "barrier, from the bound molecule to the highest saddle", "eV": {"r²SCAN+rVV10": 0.48, "optB88-vdW": 0.54, "rev-vdW-DF2": 0.5, "RPBE": 0.59}, "agreement": "The slab's 3 methods with dispersion span 0.06 eV, or 13% of r²SCAN+rVV10's value."}, {"quantity": "energy of the highest saddle, from the reactants apart", "eV": {"r²SCAN+rVV10": 0.38, "optB88-vdW": 0.42, "rev-vdW-DF2": 0.41, "RPBE": 0.63}, "agreement": "The slab's 3 methods with dispersion agree on the sign, and span 0.04 eV, or 11% of r²SCAN+rVV10's value. RPBE, without dispersion, has the same sign as r²SCAN+rVV10."}, {"quantity": "reaction energy with all the products on the surface, from the reactants apart", "eV": {"r²SCAN+rVV10": -1.48, "optB88-vdW": -1.24, "rev-vdW-DF2": -1.28, "RPBE": -1.11}, "agreement": "The slab's 3 methods with dispersion agree on the sign, and span 0.24 eV, or 16% of r²SCAN+rVV10's value. RPBE, without dispersion, has the same sign as r²SCAN+rVV10."}, {"quantity": "reaction energy with the by-product in the gas, from the reactants apart", "eV": {"r²SCAN+rVV10": 2.61, "optB88-vdW": 2.09, "rev-vdW-DF2": 2.21, "RPBE": -0.8}, "agreement": "The slab's 3 methods with dispersion agree on the sign, and span 0.52 eV, or 20% of r²SCAN+rVV10's value. RPBE, without dispersion, has the opposite sign to r²SCAN+rVV10."}, {"quantity": "desorption energy of the by-product, which includes the surface's relaxation afterwards, with no barrier searched for", "eV": {"r²SCAN+rVV10": 4.09, "optB88-vdW": 3.34, "rev-vdW-DF2": 3.48, "RPBE": 0.31}, "agreement": "The slab's 3 methods with dispersion agree on the sign, and span 0.75 eV, or 18% of r²SCAN+rVV10's value. RPBE, without dispersion, has the same sign as r²SCAN+rVV10."}], "states": [{"state": "the path's start", "is": "a minimum", "energy_eV": -0.1, "lengths_Å": {"H138–C88": 2.93, "H137–H138": 0.75, "H137–W80": 4.35, "C86–W64": 2.63, "C86–W84": 2.47, "C87–W84": 2.16, "C88–W80": 2.14, "C88–W81": 2.51, "C88–W84": 2.47, "C89–W81": 2.16, "C90–W64": 2.62, "C90–W81": 2.45, "C91–W64": 2.18, "O102–W69": 2.7, "O107–W65": 2.28}, "bonded_neighbours_Å": {"W64": "C91 2.18, C90 2.62, C86 2.63, 10 W at 2.73 to 3.22, Si85 3.16", "W65": "O107 2.28, 10 W at 2.72 to 3.20", "W69": "10 W at 2.65 to 3.20", "W80": "C88 2.14, 10 W at 2.69 to 3.21", "W81": "C89 2.16, C90 2.45, C88 2.51, 10 W at 2.71 to 3.17", "W84": "C87 2.16, C88 2.47, C86 2.47, 10 W at 2.70 to 3.17", "C86": "H92 1.09, C87 1.44, C91 1.47, W84 2.47, W64 2.63", "C87": "H93 1.08, C86 1.44, C88 1.48, W84 2.16", "C88": "C87 1.48, C89 1.48, W80 2.14, W84 2.47, W81 2.51", "C89": "H94 1.08, C90 1.44, C88 1.48, W81 2.16", "C90": "H95 1.09, C89 1.44, C91 1.47, W81 2.45, W64 2.62", "C91": "C90 1.47, C86 1.47, Si85 1.79, W64 2.18", "O102": "C101 1.44, Si85 1.65", "O107": "C106 1.44, Si85 1.68, W65 2.28", "H137": "H138 0.75", "H138": "H137 0.75"}, "bader_charges_e": {"W64": 0.32, "W65": 0.21, "W69": 0.1, "W80": 0.39, "W81": 0.4, "W84": 0.38, "C86": -0.21, "C87": -0.23, "C88": -0.55, "C89": -0.23, "C90": -0.22, "C91": -1.06, "O102": -1.41, "O107": -1.42, "H137": -0.04, "H138": 0.03, "sum over the atoms from the gas": -0.02}, "work_function_eV": 3.07, "dipole_e_Å": 1.63}, {"state": "the saddle", "is": "a saddle", "energy_eV": 0.38, "lengths_Å": {"H138–C88": 2.25, "H137–H138": 0.77, "H137–W80": 2.45, "C86–W64": 2.62, "C86–W84": 2.49, "C87–W84": 2.14, "C88–W80": 2.15, "C88–W81": 2.41, "C88–W84": 2.4, "C89–W81": 2.13, "C90–W64": 2.6, "C90–W81": 2.45, "C91–W64": 2.18, "O102–W69": 2.86, "O107–W65": 2.28}, "angles_deg": {"H137–H138–C88": 138, "W80–C88–H138": 66, "W81–C88–H138": 127, "W84–C88–H138": 120}, "imaginary_wavenumber_per_cm": 523, "bonded_neighbours_Å": {"W64": "C91 2.18, C90 2.60, C86 2.62, 10 W at 2.72 to 3.23", "W65": "O107 2.28, 10 W at 2.72 to 3.21", "W69": "10 W at 2.64 to 3.19", "W80": "C88 2.15, 10 W at 2.69 to 3.27", "W81": "C89 2.13, C88 2.41, C90 2.45, 10 W at 2.71 to 3.16", "W84": "C87 2.14, C88 2.40, C86 2.49, 10 W at 2.72 to 3.16", "C86": "H92 1.09, C87 1.44, C91 1.47, W84 2.49, W64 2.62", "C87": "H93 1.08, C86 1.44, C88 1.48, W84 2.14", "C88": "C89 1.48, C87 1.48, W80 2.15, W84 2.40, W81 2.41", "C89": "H94 1.08, C90 1.44, C88 1.48, W81 2.13", "C90": "H95 1.10, C89 1.44, C91 1.47, W81 2.45, W64 2.60", "C91": "C86 1.47, C90 1.47, Si85 1.79, W64 2.18", "O102": "C101 1.44, Si85 1.64", "O107": "C106 1.44, Si85 1.68, W65 2.28", "H137": "H138 0.77", "H138": "H137 0.77"}, "bader_charges_e": {"W64": 0.33, "W65": 0.2, "W69": 0.07, "W80": 0.42, "W81": 0.44, "W84": 0.41, "C86": -0.2, "C87": -0.23, "C88": -0.59, "C89": -0.23, "C90": -0.23, "C91": -1.06, "O102": -1.41, "O107": -1.42, "H137": -0.06, "H138": 0.01}, "work_function_eV": 3.02, "dipole_e_Å": 1.67}, {"state": "the path's end", "is": "a minimum", "energy_eV": -1.48, "lengths_Å": {"H138–C88": 1.1, "H137–H138": 2.35, "H137–W80": 1.95, "C86–W64": 2.55, "C86–W84": 2.49, "C87–W84": 2.18, "C88–W80": 2.47, "C88–W81": 2.75, "C88–W84": 2.5, "C89–W81": 2.2, "C90–W64": 2.54, "C90–W81": 2.42, "C91–W64": 2.16, "O102–W69": 3.15, "O107–W65": 2.29}, "bonded_neighbours_Å": {"W64": "C91 2.16, C90 2.54, C86 2.55, 10 W at 2.73 to 3.22", "W65": "O107 2.29, 10 W at 2.72 to 3.21", "W69": "10 W at 2.63 to 3.17", "W80": "H137 1.95, C88 2.47, 10 W at 2.67 to 3.23", "W81": "C89 2.20, C90 2.42, 10 W at 2.72 to 3.16", "W84": "C87 2.18, C86 2.49, C88 2.50, 10 W at 2.70 to 3.20", "C86": "H92 1.09, C87 1.44, C91 1.47, W84 2.49, W64 2.55", "C87": "H93 1.08, C86 1.44, C88 1.45, W84 2.18", "C88": "H138 1.10, C87 1.45, C89 1.47, W80 2.47, W84 2.50", "C89": "H94 1.08, C90 1.44, C88 1.47, W81 2.20", "C90": "H95 1.09, C89 1.44, C91 1.48, W81 2.42, W64 2.54", "C91": "C86 1.47, C90 1.48, Si85 1.80, W64 2.16", "O102": "C101 1.43, Si85 1.63", "O107": "C106 1.44, Si85 1.69, W65 2.29", "H137": "W75 1.87, W80 1.95, W76 2.11", "H138": "C88 1.10"}, "bader_charges_e": {"W64": 0.35, "W65": 0.2, "W69": 0.02, "W80": 0.27, "W81": 0.37, "W84": 0.34, "C86": -0.22, "C87": -0.21, "C88": -0.29, "C89": -0.22, "C90": -0.25, "C91": -1.05, "O102": -1.42, "O107": -1.41, "H137": -0.48, "H138": 0.02}, "work_function_eV": 3.04, "dipole_e_Å": 1.65, "other_bonds_since_the_reactants": "W75–H137 and W76–H137 formed"}, {"state": "the surface after the step", "is": "a minimum", "lengths_Å": {"H137–W80": 1.95}, "bonded_neighbours_Å": {"W64": "10 W at 2.68 to 3.13", "W65": "10 W at 2.69 to 3.13", "W69": "10 W at 2.65 to 3.16", "W80": "H137 1.95, 10 W at 2.67 to 3.19", "W81": "10 W at 2.66 to 3.15", "W84": "10 W at 2.68 to 3.15", "H137": "W75 1.89, W80 1.95, W76 2.12"}, "bader_charges_e": {"W64": -0.09, "W65": -0.08, "W69": -0.07, "W80": 0.12, "W81": -0.01, "W84": -0.06, "H137": -0.49}, "work_function_eV": 3.7, "dipole_e_Å": 1.09, "other_bonds_since_the_reactants": "W75–H137 and W76–H137 formed"}, {"state": "the leaving gas", "is": "a molecule of SiC₉H₁₄O₃", "lengths_Å": {"H138–C88": 1.08}, "bonded_neighbours_Å": {"C86": "H92 1.09, C87 1.39, C91 1.40", "C87": "H93 1.08, C86 1.39, C88 1.39", "C88": "H138 1.08, C87 1.39, C89 1.39", "C89": "H94 1.08, C90 1.39, C88 1.39", "C90": "H95 1.08, C89 1.39, C91 1.40", "C91": "C90 1.40, C86 1.40, Si85 1.85", "O102": "C101 1.42, Si85 1.63", "O107": "C106 1.42, Si85 1.63", "H138": "C88 1.08"}, "bader_charges_e": {"C86": -0.03, "C87": -0.02, "C88": -0.01, "C89": -0.01, "C90": -0.01, "C91": -0.73, "O102": -1.42, "O107": -1.41, "H138": 0.02}, "homo_lumo_gap_eV": {"r²SCAN+rVV10": 5.14}}], "vibrations_at_its_top": {"method": "r²SCAN+rVV10, harmonic, with imaginary wavenumbers written as negative", "moving_atoms": "C9H15O3SiW", "zero_point_energy_less_the_reactants_eV": 0.06, "wavenumbers_per_cm": [3865, 3182, 3141, 3126, 3108, 3095, 3068, 3062, 3049, 3046, 3006, 2988, 2974, 2957, 1502, 1495, 1493, 1480, 1478, 1471, 1458, 1454, 1444, 1388, 1315, 1279, 1247, 1233, 1205, 1204, 1193, 1179, 1164, 1163, 1142, 1103, 1101, 1056, 1028, 1020, 983, 956, 941, 874, 841, 823, 763, 748, 706, 683, 664, 644, 625, 583, 566, 553, 513, 427, 413, 364, 346, 330, 317, 315, 291, 273, 256, 242, 233, 228, 212, 196, 177, 173, 166, 154, 143, 134, 128, 122, 120, 114, 105, 81, 66, 36, -530]}, "positions_Å": {"the saddle": "W64 2.35 3.85 12.75; W65 2.12 6.60 12.75; W69 4.83 4.96 12.69; W80 -0.06 -0.08 12.79; W81 -0.18 2.73 12.68; W84 2.50 1.10 12.70; Si85 2.87 5.13 15.66; C86 2.87 2.35 14.82; C87 2.12 1.12 14.81; C88 0.73 1.22 14.31; C89 -0.02 2.41 14.78; C90 0.72 3.64 14.76; C91 2.18 3.65 14.91; H92 3.89 2.33 15.20; H93 2.47 0.26 15.37; H94 -0.91 2.32 15.37; H95 0.20 4.54 15.12; C96 1.41 4.74 17.89; O97 2.60 5.21 17.28; H98 1.56 4.74 18.97; H99 0.56 5.40 17.66; H100 1.16 3.73 17.56; C101 4.99 6.50 16.14; O102 4.49 5.30 15.51; H103 4.40 6.74 17.02; H104 4.95 7.33 15.42; H105 6.02 6.33 16.44; C106 1.66 7.59 15.82; O107 2.09 6.48 15.02; H108 0.60 7.78 15.60; H109 1.81 7.37 16.88; H110 2.23 8.47 15.52; H137 -0.70 -1.21 14.86; H138 -0.21 -0.67 15.10", "the surface after the step": "W64 2.33 3.82 12.64; W65 2.12 6.55 12.64; W69 4.79 4.92 12.64; W75 -2.50 -1.14 12.61; W76 -2.73 1.62 12.78; W80 0.02 0.02 12.63; W81 -0.17 2.75 12.61; W84 2.50 1.10 12.65; H137 -1.59 0.10 13.71"}}], "rates": {"about": "Rates are by transition-state theory, from each named method's energies on r²SCAN+rVV10's structures, with a value for each temperature. The spread is the range of the methods' logarithms. rev-vdW-DF2 and optB88-vdW are close kin, so their agreement shows little. Gases are ideal, with their translation, rigid rotation, symmetry number and spin. Calculated vibrations are r²SCAN+rVV10's harmonic ones, of the whole molecule and of the surface's light atoms that it engages. A small imaginary one counts as real, and any under 50 cm⁻¹ is raised to that. Every site is taken to cover 0.2 nm², to match the calculated one, to ignore its neighbours and to trap each molecule that strikes it while it's empty. Desorption follows from that by detailed balance. “At once” marks a constant over kT/h, about 10¹³ s⁻¹, where this theory fails and no spread is given. A reaction's rate is how fast an unreacted site is converted for good, if that were its only reaction. A layer's group that leaves as a molecule counts as lost only once it's in the gas. The rate includes the wait for a molecule, so it can't exceed the collisions, and methods that all reach that limit may still differ on the barrier. Tunnelling, other conformers and a weakly bound molecule's free gliding are left out, so the spread isn't the whole error. These are single steps on an ideal face, and not rates of growth.", "celsius": [150, 250, 350, 450], "gas_pressure_Pa": 10, "log10_collisions_with_a_site_per_second": [5.3, 5.2, 5.2, 5.1], "the_whole_molecule": {"vibrations": "calculated", "entropy_of_adsorption_J_per_mol_K_at_250_C_and_1_bar": -77, "desorption": {"log10_prefactor_per_second_at_250_C": 13.0, "arrhenius_activation_energy_eV_at_250_C": {"r²SCAN+rVV10": 0.01, "rev-vdW-DF2": 0.01, "optB88-vdW": 0.03}, "log10_rate_constant_per_second": {"r²SCAN+rVV10": [12.9, 12.9, 12.9, 12.9], "rev-vdW-DF2": [12.9, 12.9, 12.9, 12.9], "optB88-vdW": [12.6, 12.7, 12.8, 12.8], "spread": [0.3, 0.2, 0.1, 0.1]}}, "log10_share_of_sites_taken_if_it_did_not_react": {"r²SCAN+rVV10": [-7.7, -7.7, -7.8, -7.8], "rev-vdW-DF2": [-7.7, -7.7, -7.8, -7.8], "optB88-vdW": [-7.4, -7.5, -7.6, -7.6], "spread": [0.3, 0.2, 0.2, 0.2]}}, "reactions": [{"equation": "C₉H₁₃O₃Si* + H₂ → SiPh(OMe)₃ + H*", "vibrations": "calculated", "over_its_transition_state_from_the_bound_molecule": {"log10_prefactor_per_second_at_250_C": 11.6, "arrhenius_activation_energy_eV_at_250_C": {"r²SCAN+rVV10": 0.46, "rev-vdW-DF2": 0.48, "optB88-vdW": 0.52}, "log10_rate_constant_per_second": {"r²SCAN+rVV10": [6.2, 7.2, 7.9, 8.4], "rev-vdW-DF2": [5.8, 7.0, 7.7, 8.2], "optB88-vdW": [5.5, 6.6, 7.4, 8.0], "spread": [0.7, 0.6, 0.5, 0.4]}}, "log10_reverse_rate_constant_per_second": {"r²SCAN+rVV10": [-6.7, -2.7, 0.1, 2.1], "rev-vdW-DF2": [-4.7, -1.0, 1.5, 3.3], "optB88-vdW": [-4.3, -0.8, 1.7, 3.5], "spread": [2.4, 1.9, 1.6, 1.4]}, "desorption_of_its_by_product": {"log10_prefactor_per_second_at_250_C": 22.6, "arrhenius_activation_energy_eV_at_250_C": {"r²SCAN+rVV10": 4.11, "rev-vdW-DF2": 3.51, "optB88-vdW": 3.36}, "log10_rate_constant_per_second": {"r²SCAN+rVV10": [-26.4, -17.0, -10.7, -6.1], "rev-vdW-DF2": [-19.2, -11.2, -5.8, -1.9], "optB88-vdW": [-17.5, -9.8, -4.6, -0.9], "spread": [8.9, 7.2, 6.1, 5.2]}}, "log10_chance_that_a_colliding_molecule_reacts_before_it_leaves": {"r²SCAN+rVV10": [-26.4, -20.1, -15.8, -12.7], "rev-vdW-DF2": [-21.6, -16.2, -12.5, -9.9], "optB88-vdW": [-20.3, -15.1, -11.6, -9.1], "spread": [6.1, 5.0, 4.2, 3.6]}, "log10_rate_per_site_per_second": {"r²SCAN+rVV10": [-26.4, -17.0, -11.0, -7.6], "rev-vdW-DF2": [-19.2, -11.4, -7.4, -4.8], "optB88-vdW": [-17.5, -10.1, -6.5, -4.0], "spread": [8.9, 6.9, 4.5, 3.6]}}]}, "notes_on_the_results": {"doubts": ["The layer is crowded, in that its weakest molecule gains 0.8 eV less than a lone one in r²SCAN+rVV10. Any one molecule's loss can relieve that, so a fast loss may only thin the layer.", "Of the layer's molecules, 1 broke further as it was packed. Only the others were tried, and the best held of those where the better-held half has none."]}, "run_times": ["r²SCAN+rVV10 relaxation, with the learned potential PET-MAD choosing the steps, 7 runs (111 to 138 atoms): 153 to 700 s each on 16 vCPUs (AMD EPYC, Intel Xeon).", "r²SCAN+rVV10 single point, with a search for lower electronic states, 10 runs (111 to 138 atoms): 1,141 to 3,983 s each on 16 vCPUs (AMD EPYC, Intel Xeon).", "r²SCAN+rVV10 relaxation of a molecule in the DFT code, with the learned potential PET-MAD choosing the steps (2 atoms): 13 s on 8 vCPUs (AMD EPYC).", "r²SCAN+rVV10 single point of a molecule in the DFT code, with a search for lower electronic states (2 atoms): 18 s on 8 vCPUs (AMD EPYC).", "search for the step's paths with the learned potential PET-MAD and D3(BJ) (138 atoms): 4,032 s on 32 vCPUs (AMD EPYC).", "r²SCAN+rVV10 search for saddles and their ends in the DFT code, with the learned potential PET-MAD choosing the steps (138 atoms): 3,531 s on 16 vCPUs (Intel Xeon).", "r²SCAN+rVV10 relaxation of a molecule in the DFT code, with the learned potential PET-MAD choosing the steps (27 atoms): 64 s on 16 vCPUs (AMD EPYC).", "r²SCAN+rVV10 single point of a molecule in the DFT code, with a search for lower electronic states (27 atoms): 71 s on 16 vCPUs (AMD EPYC).", "anneals by molecular dynamics, and relaxations with a learned potential, and not DFT (111 atoms): 71 s on one shared H100.", "rev-vdW-DF2 single point of a molecule in the DFT code, with a search for lower electronic states (2 atoms): 10 s on 8 vCPUs (AMD EPYC).", "optB88-vdW single point of a molecule in the DFT code, with a search for lower electronic states (2 atoms): 10 s on 8 vCPUs (AMD EPYC).", "RPBE single point of a molecule in the DFT code, with a search for lower electronic states (2 atoms): 6 s on 8 vCPUs (AMD EPYC).", "rev-vdW-DF2 single point of a molecule in the DFT code, with a search for lower electronic states (27 atoms): 48 s on 16 vCPUs (Intel Xeon).", "optB88-vdW single point of a molecule in the DFT code, with a search for lower electronic states (27 atoms): 57 s on 16 vCPUs (Intel Xeon).", "RPBE single point of a molecule in the DFT code, with a search for lower electronic states (27 atoms): 35 s on 16 vCPUs (Intel Xeon).", "rev-vdW-DF2 single point, with a search for lower electronic states (136 atoms): 1,561 s on 16 vCPUs (Intel Xeon).", "optB88-vdW single point, with a search for lower electronic states (136 atoms): 1,430 s on 16 vCPUs (Intel Xeon).", "RPBE single point, with a search for lower electronic states (136 atoms): 672 s on 16 vCPUs (AMD EPYC).", "rev-vdW-DF2 single points on 4 structures in the DFT code, with a search for lower electronic states (138 atoms): 1,630 s on 16 vCPUs (AMD EPYC).", "optB88-vdW single points on 4 structures in the DFT code, with a search for lower electronic states (138 atoms): 5,513 s on 16 vCPUs (Intel Xeon).", "RPBE single points on 4 structures in the DFT code, with a search for lower electronic states (138 atoms): 2,316 s on 16 vCPUs (AMD EPYC).", "r²SCAN+rVV10 force constants by finite differences in the DFT code, 12 runs (27 to 138 atoms): 1,006 to 11,704 s each on 16 vCPUs (AMD EPYC, Intel Xeon).", "r²SCAN+rVV10 force constants by finite differences in the DFT code (2 atoms): 25 s on 8 vCPUs (AMD EPYC)."]}